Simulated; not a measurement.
{"formula": "Ca2Al2O5", "space_group": "Ima2", "property": "point defect", "of": {"defect": "interstitial Ca"}, "method": {"name": "HSE06 supercell at one k-point, with the atoms relaxed from where r²SCAN left them after a search in PBEsol, and corrected for its size, with r²SCAN's changes of energy in a larger supercell of 216 atoms", "program": "VASP 6.6.1, with our DFT code for the band gap and the permittivities, and pydefect 0.10.1 for the correction", "known_error": "This sort of defect wasn't checked systematically, but donors' levels deeper than 0.1 eV were 0.3 eV from measured ones on average, and anion vacancies' 0.5 eV; those tests had no larger supercell and no relaxation in the hybrid."}, "notes": ["Charges from +2 to 0 were calculated, in a supercell of 90 atoms whose images lie 11.0 Å apart. There, at one mean-value k-point, away from Γ, VASP relaxed 20 defect structures with PBEsol, and then, with r²SCAN, the best at each charge that the defect held. A relaxation stops, often at its first step in the second functional, once it is predicted to gain under 4 meV more in the first or 8 meV in the second, and that gain is counted. One that runs out of steps may have up to 50 meV left. The size correction (after Kumagai and Oba) uses a static permittivity of 9.8 to 14.3 by axis.", "Only its likeliest places were calculated, so a lower one may have been missed. Only the nearest neighbours are listed, so longer bonds may be left out.", "The remaining notes are on the crystal's structure and ground state.", "The measured crystal that matches it was made under high pressure, and may be only metastable at normal pressure.", "The gap in r²SCAN is typically 20 to 30% too narrow, by our tests."], "caution": "Some of these results are doubtful; see the notes after them.", "structure": {"cell": {"a": 14.374, "b": 5.404, "c": 5.228}, "sites": [["Ca", "8c", 0.1074, 0.0245, 0], ["Al", "4a", 0, 0, 0.4936], ["Al", "4b", 0.25, 0.5744, 0.0427], ["O", "4b", 0.25, 0.6365, 0.3791], ["O", "8c", 0.0104, 0.7477, 0.2447], ["O", "8c", 0.1412, 0.0562, 0.4792]], "relaxed_in": "r²SCAN", "starting_structure": "a measured one from the Crystallography Open Database"}, "values": {"host_band_gap_eV": 5.35, "stable_charges": null, "transition_levels": [{"charges": "+2/0", "above_valence_band_eV": null, "below_conduction_band_eV": null}]}, "ground_state": {"method": "r²SCAN", "program": "our DFT code", "energy_above_hull_meV_per_atom": 0, "magnetic_order": "none"}, "notes_on_the_results": {"notes": ["VASP then relaxed the perfect cell and three of the defect's structures in HSE06, on the same lattice. The perfect cell's atoms moved by up to 0.01 Å, which gained 0.01 eV, and the defect's structures were given the same moves beforehand. The valence-band top is the perfect cell's highest level, moved by r²SCAN's step from its k-point to the true top. The gap of 5.35 eV is HSE06's by our DFT code on r²SCAN's structure, plus the 0.05 eV by which relaxing widened it at the cell's k-point.", "With r²SCAN, VASP also relaxed the states that are stable or nearly so in a larger supercell, of 216 atoms whose images lie 14.4 Å apart, and corrected them likewise. That changed their energies by −0.03 eV at +2 and +0.09 eV at 0. HSE06 wasn't run in that cell, and its energies at those charges are given the same changes.", "As the Fermi level rises through the gap, the defect's charge seems to go from +2 to 0. (+2/0) isn't settled: at a charge of +1, the search for a trapped electron found only one that has at most a quarter of its orbital on any one atom, and whose depth this method can't give. Such a carrier can still be a small polaron that one atom shares with its neighbours. By r²SCAN or r²SCAN+rVV10, with the self-interaction taken out, most that we examined had over two thirds of their orbital on seven atoms. Whatever that state's energy, the charges +2 and 0 cross 4.56 eV above the valence-band top and 0.79 eV below the conduction-band bottom. The charge of 0 may not be stable at all, since the state at a charge of +1 may lie lower. No negative state was found to be stable in the gap.", "Counting from the valence-band top, the study from r²SCAN's energies, in HSE06's gap of 5.30 eV on r²SCAN's structure, has (+2/0) unsettled at 4.52 eV.", "At a charge of +2, it has 6 O at 2.22 to 2.53 Å and 2 Al at 2.48 to 2.59 Å. At a charge of 0, it has 6 O at 2.22 to 2.45 Å and 2 Al at 2.62 to 2.67 Å, and one O atom has moved 0.8 Å away from it.", "The defect's own relaxation in HSE06 gained 0.02 eV at +2 and 0.03 eV at 0.", "No run was made at a negative charge, since the search stops where PBEsol shows no level of the defect's own for more electrons, so such a state isn't ruled out.", "These further numbers aren't settled. A state at a charge of +1 isn't counted, since a carrier is held only weakly or loosely, and a distortion that wasn't calculated might trap it. If it is counted, then by HSE06's own states, at +2, +1 and 0, the metastable (+2/+1) lies 0.71 eV below the conduction-band bottom, and the uncounted state at a charge of +1 misses being stable by 0.08 eV.", "HSE06 often makes so wide a gap too narrow, by a few tenths of an eV or, in the widest, by over 2 eV, so levels may lie further from one edge or both than is given, and one just inside the true gap may be missed."]}, "run_times": {"this_property": ["Our DFT code, r²SCAN single point (18 atoms, 72 k-points): 12 s on 4 vCPUs (AMD EPYC).", "Our DFT code, HSE06 single point with band energies (18 atoms, 32 k-points, bands at 2 k-points): 44 s on 16 vCPUs (AMD EPYC).", "Our DFT code, r²SCAN single point with band energies (18 atoms, 128 k-points, bands at 4 k-points): 16 s on 4 vCPUs (AMD EPYC).", "Our DFT code, r²SCAN DFPT Γ-point phonons, permittivity and Born charges with their ground state (18 atoms, 72 k-points, further k-points of its own for the field's response): 36 s on 16 vCPUs (AMD EPYC).", "pydefect, finite-size charge corrections, 25 runs: 2 to 4 s each on 4 vCPUs (AMD EPYC), summing to 69 s.", "Its runs, timed or not, include those on the perfect crystal, and the semilocal search for the defect's structures."]}}